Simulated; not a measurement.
{"formula": "NiFe3V2(PO4)6", "space_group": "P1", "property": "refractive index and optical absorption", "method": {"name": "r²SCAN+U by independent particles, moved to HSE06's gap, without excitons, local fields, phonons or spin–orbit coupling", "program": "dft", "known_error": "We have no test on magnets, and in our tests on 54 other crystals with direct gaps over 1.2 eV, it missed the refractive index measured below the gap by 3% on average."}, "notes": ["HSE06 can hold up moments and open a false gap in a compound that is really a metal, as many with one d electron or a mixed valence are.", "The onsets share the error of HSE06's gap. In our tests on 44 magnetic insulators of 3d metals, HSE06 missed the measured gap, mostly an edge of absorption, by 0.7 eV on average, and was usually too wide.", "Coordinates of k are in the reciprocal axes of the conventional cell.", "The remaining notes are on the crystal's structure and ground state.", "In our tests on oxides, the gap in r²SCAN with a U missed measured ones by 0.5 eV on average, and was about as often too wide as too narrow.", "r²SCAN+U can choose the wrong magnetic order, or give one to a crystal that really has none.", "With a U, an order of the d orbitals can distort a crystal far more than it really does."], "caution": "Some of these results are doubtful; see the notes after them.", "structure": {"cell": {"a": 8.231, "b": 8.255, "c": 8.288, "alpha": 62.53, "beta": 62.58, "gamma": 62.77}, "sites": [["Ni", "1a", 0, 0, 0], ["Fe", "1a", 0.2099, 0.2087, 0.2063], ["Fe", "1a", 0.5016, 0.5021, 0.503], ["Fe", "1a", 0.7101, 0.7085, 0.707], ["V", "1a", 0.3574, 0.3569, 0.3558], ["V", "1a", 0.8571, 0.8567, 0.8562], ["P", "1a", 0.1055, 0.4054, 0.8069], ["P", "1a", 0.3074, 0.9063, 0.6034], ["P", "1a", 0.4037, 0.8064, 0.1045], ["P", "1a", 0.6048, 0.3044, 0.9041], ["P", "1a", 0.8069, 0.1048, 0.404], ["P", "1a", 0.9063, 0.6045, 0.3043], ["O", "1a", 0.0296, 0.2548, 0.8441], ["O", "1a", 0.1006, 0.9133, 0.7535], ["O", "1a", 0.1124, 0.457, 0.2863], ["O", "1a", 0.179, 0.3659, 0.9627], ["O", "1a", 0.2554, 0.4309, 0.602], ["O", "1a", 0.2547, 0.8412, 0.0283], ["O", "1a", 0.2899, 0.1113, 0.4544], ["O", "1a", 0.3576, 0.7521, 0.5241], ["O", "1a", 0.3608, 0.9618, 0.18], ["O", "1a", 0.4266, 0.6003, 0.2561], ["O", "1a", 0.4569, 0.2855, 0.1079], ["O", "1a", 0.4617, 0.8646, 0.6807], ["O", "1a", 0.5275, 0.3506, 0.7497], ["O", "1a", 0.5997, 0.2548, 0.4283], ["O", "1a", 0.6137, 0.7961, 0.9531], ["O", "1a", 0.6812, 0.461, 0.8598], ["O", "1a", 0.752, 0.5247, 0.3519], ["O", "1a", 0.7568, 0.0985, 0.9121], ["O", "1a", 0.7964, 0.9523, 0.6128], ["O", "1a", 0.8433, 0.0296, 0.2544], ["O", "1a", 0.8623, 0.6805, 0.4598], ["O", "1a", 0.9142, 0.7557, 0.0988], ["O", "1a", 0.9519, 0.6146, 0.7964], ["O", "1a", 0.9627, 0.1806, 0.3629]], "relaxed_in": "r²SCAN+U (U = 2.4 eV on Ni, 2.5 eV on Fe and 1 eV on V)", "starting_structure": "a calculated one from the Alexandria database"}, "values": {"refractive_index_at_long_wavelengths": 1.95, "electronic_permittivity": 3.81, "refractive_index_at_589_nm": 2.06, "refractive_index_at_589_nm_by_polarisation": {"at 47° from b": 1.95, "at 43° from c": 2.07, "at 24° from a": 2.17}, "birefringence_at_long_wavelengths": 0.063, "birefringence_at_589_nm": 0.217, "abbe_number": null, "onset_of_direct_absorption_at_1_per_μm_eV": 1.86, "onset_above_band_gap_eV": 0.06, "onset_of_direct_absorption_at_10_per_μm_eV": 1.92, "direct_absorption_at_589_nm_per_μm": 2.8, "efficiency_of_an_ideal_solar_cell_0.5_μm_thick_by_direct_absorption_percent": 23.5}, "ground_state": {"method": "r²SCAN+U", "program": "dft", "energy_above_hull_meV_per_atom": 79, "magnetic_order": "ferrimagnetic"}, "notes_on_the_results": {"notes": ["Every transition is moved up by 1.19 eV, which makes the least direct gap 1.86 eV, as in HSE06. The band gap in HSE06 is 1.79 eV, and without a phonon or the flip of a spin nothing is absorbed between the two.", "The transition across r²SCAN+U's least direct gap, at the zone-boundary point k = (0, 0.5, 0.5), is forbidden or nearly so: its Kane energy 2|p|²/m is under 0.01 eV. No transition at that point up to 3.0 eV higher has a mean Kane energy of 1 eV. But absorption is strong just above that gap, so the transition across the least direct gap doesn't describe the edge.", "The polarisations' onsets lie close together: their spread, from where one reaches 1 per μm to where all do, is 0.02 eV.", "Up to 9 eV, the mean ε₂, smoothed by 0.1 eV, has peaks of 1.1 at 1.9 eV, 1.2 at 2.5 eV, 2.4 at 4.7 eV and 1.7 at 7.6 eV.", "Light of 589 nm lies above the direct gap, so the index there is the real part of a complex one, which we haven't tested and which can change fast with the wavelength. The mean index doesn't rise from 656 nm to 486, where it is 2.46 and 1.93, so it has no Abbe number.", "Sunlight (AM1.5G) offers 19.8 mA/cm² above the band gap of 1.79 eV, of which a film 500 nm thick on a mirror, with no reflection at its front, absorbs 17.1 by direct transitions. With only the radiative loss of a perfect absorber with that gap, a film's efficiency would be 23.5%. That is as uncertain as the absorption near the edge.", "The shift exceeds the gap that it corrects, so the strength of the absorption near the edge is uncertain. Where that absorption is strong, the index is uncertain too, even at long wavelengths. In a magnet one shift for all transitions is crude, and those within an ion's own shell, which colour many such crystals, are missing.", "The remaining notes are on the crystal's structure and ground state.", "The crystal's structure is within 0.1 Å of space group R3.", "The crystal's relaxation began in space group R3 with 36 atoms in the primitive cell, and didn't keep that symmetry."]}, "run_times": {"this_property": ["HSE06 single point with band energies (36 atoms, 3×3×3 k-mesh, bands at 9 k-points, spin-polarised): 6.8 min on 16 vCPUs (AMD EPYC).", "r²SCAN+U single point with independent-particle optics (36 atoms, 5×5×5 k-mesh, 259 bands, k·p interpolation between the k-points, spin-polarised): 7.2 min on 16 vCPUs (AMD EPYC).", "r²SCAN+U single point with independent-particle optics (36 atoms, 5×5×5 k-mesh, 1 k-point for the optics, 75 empty bands, spin-polarised): 7.6 min on 16 vCPUs (AMD EPYC).", "Together these used 5.8 vCPU-hours."]}}